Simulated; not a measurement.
{"formula": "Li2Tl2NpS4", "space_group": "C2/m", "property": "magnetic ground state among collinear orders", "method": {"name": "r²SCAN", "program": "dft", "known_error": "On compounds of Ce, Yb and the actinides in our tests, it told rightly whether a magnet has a net moment or is an antiferromagnet in 29 of 41, and gave moments to 30 of 43 that have no magnetic order."}, "notes": ["The moments are spins alone, and a site's is that within a sphere whose radius is about 0.4 of its atom's shortest bond.", "A label such as S1 counts that element's sites, in the structure's order.", "The values with spin–orbit coupling rest on a further run, with no atom moved and the spins started along c. All the others leave it out. A small change in an actinide's spin doesn't show that the coupling matters little.", "A partly filled 5f shell has several states in r²SCAN, and a calculation can end in one that is up to 0.1 eV per atom above the lowest, with another gap and another ranking of the magnetic orders.", "The moments on neptunium are the spins alone, without the orbital moment, which opposes the spin and is usually as large or larger. The real moments on neptunium, and their order, may be quite different, or they may vanish.", "r²SCAN puts the filled 5f levels of neptunium too high and the empty ones too low, so the real gap may be much wider than r²SCAN's.", "With spin–orbit coupling a gap in r²SCAN is usually too narrow, so it needn't be nearer the real one than the gap without."], "caution": "Some of these results are doubtful; see the notes after them.", "structure": {"cell": {"a": 14.776, "b": 4.085, "c": 7.46, "beta": 110.68}, "sites": [["Li", "4i", 0.3167, 0, 0.0118], ["Tl", "4i", 0.1401, 0, 0.5605], ["Np", "2a", 0, 0, 0], ["S", "4i", 0.1953, 0, 0.1689], ["S", "4i", 0.4829, 0, 0.2275]], "relaxed_in": "r²SCAN", "starting_structure": "a calculated one from the Alexandria database"}, "values": {"magnetic_order": "ferromagnetic", "kind_of_order_is_decided_in_this_method": false, "net_moment_μB_per_formula_unit": 3.0, "magnetisation_T": 0.17, "site_moments_μB": {"Np": 2.96, "S1": -0.03, "S2": -0.05}, "with_spin_orbit": {"sizes_of_spin_moments_μB": {"Np": 2.79}, "net_spin_moment_μB_per_formula_unit": 2.86}, "without_it_on_the_same_k_points": {"sizes_of_spin_moments_μB": {"Np": 2.96}, "net_spin_moment_μB_per_formula_unit": 3.0}, "list_of_orders": [{"order": "parallel spins", "energy_meV_per_magnetic_atom": 0}, {"order": "spins opposed in none of the Np–Np pairs at 4.08 Å, all at 7.46 Å and none at 7.67 Å", "energy_meV_per_magnetic_atom": 0.3}, {"order": "spins opposed in none of the Np–Np pairs at 4.08 Å, none at 7.46 Å and all at 7.67 Å", "energy_meV_per_magnetic_atom": 0.9}, {"order": "spins opposed in none of the Np–Np pairs at 4.08 Å, half at 7.46 Å and all at 7.67 Å", "energy_meV_per_magnetic_atom": 0.9}, {"order": "spins opposed in all of the Np–Np pairs at 4.08 Å, all at 7.46 Å and half at 7.67 Å", "energy_meV_per_magnetic_atom": 6.5}]}, "ground_state": {"method": "r²SCAN", "program": "dft", "energy_above_hull_meV_per_atom": 24}, "notes_on_the_results": {"notes": ["By their coarse meshes of k-points, the list's energies can be several meV off.", "The magnetic order is undecided, since the lowest states are too close to rank with confidence. One of them has opposed spins and no net moment, and the values are for another.", "This is the lowest state found from eight collinear starts. The list's distances and energies, per Np, are from rougher runs with fewer k-points, on the structure relaxed from parallel spins. With the full k-points, and relaxed only where that promised a gain, the best other state lies 0.3 meV per Np higher. The gap depends on the order: in r²SCAN and on the same k-points, another state, with opposed spins and no net moment, has a gap that is 0.07 eV wider. The list leaves out further states, from +1.0 up."]}}